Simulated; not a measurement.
{"formula": "Li8TaNb7O24", "space_group": "R3", "property": "point defect", "of": {"defect": "interstitial H"}, "method": {"name": "HSE06 supercell at one k-point, with the atoms relaxed from where r²SCAN left them after a search in PBEsol, and corrected for its size, with r²SCAN's changes of energy in a larger supercell of 160 atoms", "program": "VASP 6.6.1, with our DFT code for the band gap and the permittivities, and pydefect 0.10.1 for the correction", "known_error": "This sort of defect wasn't checked systematically, but donors' levels deeper than 0.1 eV were 0.3 eV from measured ones on average, and anion vacancies' 0.5 eV; those tests had no larger supercell and no relaxation in the hybrid."}, "notes": ["Charges from +1 to −1 were calculated, in a supercell of 80 atoms whose images lie 10.3 Å apart. There, at one mean-value k-point, away from Γ, VASP relaxed 43 defect structures with PBEsol, and then, with r²SCAN, the best at each charge that the defect held. A relaxation stops, often at its first step in the second functional, once it is predicted to gain under 4 meV more in the first or 8 meV in the second, and that gain is counted. One that runs out of steps may have up to 50 meV left. The size correction (after Kumagai and Oba) uses a static permittivity of 25 to 40 by axis.", "But for a few atoms, the crystal's cell is nearly 4 copies of a smaller one. The smaller cell's bands and phonon branches are folded into this one's zone, so a gap may be direct, or a state or mode lie at Γ, only by that folding.", "Only its likeliest places were calculated, so a lower one may have been missed. Only the nearest neighbours are listed, so longer bonds may be left out.", "The remaining notes are on the crystal's structure and ground state.", "In a wide-gap oxide of Ti, V, Nb, Ta, Mo or W, the gap in r²SCAN is typically 0 to 15% below the measured edge of absorption, by our tests."], "caution": "Some of these results are doubtful; see the notes after them.", "structure": {"cell": {"a": 10.274, "c": 13.874}, "sites": [["Li", "3a", 0, 0, 0], ["Li", "3a", 0, 0, 0.4978], ["Li", "9b", 0.0001, 0.4999, 0.4984], ["Li", "9b", 0.1666, 0.8326, 0.3323], ["Ta", "3a", 0, 0, 0.7836], ["Nb", "3a", 0, 0, 0.2802], ["Nb", "9b", 0.0021, 0.5017, 0.281], ["Nb", "9b", 0.1666, 0.8334, 0.1135], ["O", "9b", 0.0222, 0.1717, 0.2171], ["O", "9b", 0.022, 0.3508, 0.7168], ["O", "9b", 0.0225, 0.6721, 0.2174], ["O", "9b", 0.0237, 0.8515, 0.7173], ["O", "9b", 0.1494, 0.4777, 0.217], ["O", "9b", 0.1497, 0.6719, 0.7173], ["O", "9b", 0.1616, 0.0185, 0.8834], ["O", "9b", 0.1615, 0.1445, 0.3839]], "relaxed_in": "r²SCAN", "starting_structure": "an ordered model of a disordered alloy, made by putting other elements into a structure from the Materials Project or the Crystallography Open Database and relaxing it with the learned potential PET-OMat"}, "values": {"host_band_gap_eV": 5.13, "stable_charges": [1, 0, -1], "transition_levels": [{"charges": "+1/0", "above_valence_band_eV": 4.34, "below_conduction_band_eV": 0.79}, {"charges": "0/-1", "above_valence_band_eV": 4.73, "below_conduction_band_eV": 0.4}], "capture_of_a_carrier": {"charge_before": 0, "captures": "hole", "zero_phonon_line_eV": 4.34, "relaxation_energy_eV": 0.83, "mean_phonon_energy_meV": 90, "huang_rhys_factor": 9.2, "classical_barrier_to_nonradiative_capture_eV": 3.73, "emission_peak_if_radiative_eV": 3.51, "emission_width_at_300_K_eV": 0.66}}, "ground_state": {"method": "r²SCAN", "program": "our DFT code", "energy_above_hull_meV_per_atom": 0, "magnetic_order": "none"}, "notes_on_the_results": {"notes": ["VASP then relaxed the perfect cell and four of the defect's structures in HSE06, on the same lattice. The perfect cell's atoms moved by up to 0.03 Å, which gained 0.15 eV, and the defect's structures were given the same moves beforehand. The valence-band top is the perfect cell's highest level, moved by r²SCAN's step from its k-point to the true top. The gap of 5.13 eV is HSE06's by our DFT code on r²SCAN's structure, plus the 0.09 eV by which relaxing widened it at the cell's k-point. These values leave out spin–orbit coupling, which narrows the ground state's gap by 0.05 eV.", "With r²SCAN, VASP also relaxed the states that are stable or nearly so in a larger supercell, of 160 atoms whose images lie 12.7 Å apart, and corrected them likewise. That changed their energies by +0.02 eV at +1, +0.02 eV at 0 and 0.00 eV at −1. HSE06 wasn't run in that cell, and its energies at those charges are given the same changes.", "As the Fermi level rises through the gap, the defect's charge goes from +1 to 0, then −1. (+1/0) lies 4.34 eV above the valence-band top and 0.79 eV below the conduction-band bottom. (0/−1) lies 4.73 eV above the valence-band top and 0.40 eV below the conduction-band bottom.", "Counting from the valence-band top, the study from r²SCAN's energies, in HSE06's gap of 5.04 eV on r²SCAN's structure, has (+1/0) at 4.31 eV; (0/−1) unsettled at 4.57 eV. That study's energy at a charge of 0 isn't plain r²SCAN's, whose self-interaction tends to spread a carrier. The trapped electron's energy is taken from its orbital, as calculated in the same structure without that carrier.", "At a charge of +1, it has 1 O at 0.98 Å. At a charge of 0, with one unpaired electron and 70% of the atoms' spin on one Nb, it has 1 O at 0.99 Å. At a charge of −1, it has 1 Nb at 1.67 Å and 1 Li at 2.01 Å.", "The defect's own relaxation in HSE06 gained 0.03 eV at +1, 0.02 eV at 0 and 0.01 eV at −1. With self-interaction taken out, the study in r²SCAN traps an electron 0.73 eV from the conduction-band bottom, at a charge of 0. Methods can differ by half an eV or more on such a carrier, even on one structure.", "From H₂ gas at 1000 K and 1 bar, whatever else that would form, H⁺ costs −2.69 eV with the Fermi level at the valence-band top.", "At a charge of 0 the defect can capture a hole from the valence-band top, which frees 4.34 eV. The atoms then move, by 1.6 amu^½ Å in mass-weighted distance, and give 0.83 eV to phonons, so the emission peaks at 3.51 eV. Of that relaxation, 0.30 eV is the correction for the cell's size, mostly for the ions' polarisation beyond it. The motion and its forces are only those within the cell. By the forces that set off that motion, the phonons' mean energy is 90 meV, and so the Huang–Rhys factor is 9.2. That makes the band 0.64 eV wide at half its height in the cold, and 0.66 eV at 300 K. The two states' parabolas cross 3.7 eV up, which is the classical barrier to capture without light. Any error in HSE06's gap passes into these energies. Stiff modes rule the phonons' mean energy, so the Huang–Rhys factor is a lower bound. In our one test, HSE06 put the emission of C in GaN 0.6 eV too low.", "In the study in r²SCAN, the last electron at a charge of −1 is bound hardly more deeply, if at all, than one that traps itself in the perfect crystal, which gains 0.40 eV with its self-interaction avoided. So it may belong or pass to the host, and that charge may not be stable. In such a compound of Nb and Ta, HSE06's gap may be too wide as well as too narrow, and the levels' depths err with it."]}, "run_times": {"this_property": ["Our DFT code, HSE06 single point with band energies (40 atoms, 3×3×3 k-mesh, bands at 6 k-points): 4.4 min on 16 vCPUs (AMD EPYC).", "Our DFT code, r²SCAN single point with band energies (40 atoms, 54 k-points, bands at 4 k-points): 17 s on 16 vCPUs (AMD EPYC).", "Our DFT code, r²SCAN DFPT Γ-point phonons, permittivity and Born charges with their ground state (40 atoms, 3×3×3 k-mesh, further k-points of its own for the field's response): 2.0 min on 16 vCPUs (AMD EPYC).", "pydefect, finite-size charge corrections, 56 runs: 2 to 4 s each on 4 vCPUs (AMD EPYC), summing to 2.1 min.", "Its runs, timed or not, include those on the perfect crystal, and the semilocal search for the defect's structures."]}}